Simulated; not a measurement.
{"formula": "SrGdCuSe3", "space_group": "Pnma", "property": "electric field gradients and quadrupole couplings", "method": {"name": "r²SCAN+rVV10", "program": "dft", "known_error": "In our tests on 74 crystals, none a known magnet or with a U, 83 quadrupole couplings lay typically 10% from the measured ones, but small ones can be far off, and in four salts with nearly degenerate d orbitals Fe's Mössbauer splittings were mostly 1.6 to 3 times too large."}, "notes": ["The gradients are for atoms at rest. Vzz is the tensor's principal value of largest size. A coupling is the size of eQVzz/h, for the isotope's tabulated quadrupole moment Q (Stone, IAEA, INDC(NDS)-0833, 2021). A site's number counts its element's sites in the structure's order.", "Spin–orbit coupling is left out, which can move the gradients at and beside Gd. In our tests it moved some heavy elements' by next to nothing, and Bi's in Bi₂Se₃ by over half.", "The gradient at Gd is less sure than the known error says: in our tests on three metals, Gd's was 0.4 to 1.6 times the measured one.", "The gradients are those of the magnetic state, whose order, uneven filling of the orbitals or slight distortion can give a site a gradient or an asymmetry that the structure's symmetry forbids. Where it makes a site's atoms differ, the largest is given. An NQR line leaves out the hyperfine field of that order, which would split it.", "The remaining notes are on the crystal's structure and ground state.", "The gap in r²SCAN+rVV10 is typically 20 to 30% too narrow, by our tests.", "r²SCAN+rVV10 can choose the wrong magnetic order, or give one to a crystal that really has none."], "caution": "Some of these results are doubtful; see the notes after them.", "structure": {"cell": {"a": 10.679, "b": 4.086, "c": 13.452}, "sites": [["Sr", "4c", 0.2278, 0.25, 0.0001], ["Gd", "4c", 0.4848, 0.25, 0.2429], ["Cu", "4c", 0.2623, 0.25, 0.7217], ["Se", "4c", 0.0874, 0.25, 0.6054], ["Se", "4c", 0.2383, 0.25, 0.328], ["Se", "4c", 0.4474, 0.25, 0.6144]], "relaxed_in": "r²SCAN+rVV10", "starting_structure": "a calculated one from the Materials Project"}, "values": {"sites": {"Sr": {"Vzz_1e21_V_per_m2": -1.94, "asymmetry": 0.56, "isotope": "87Sr", "quadrupole_coupling_size_MHz": 14.3, "highest_NQR_line_MHz": 2.32}, "Gd": {"Vzz_1e21_V_per_m2": -1.32, "asymmetry": 0.46, "isotope": "155Gd", "quadrupole_coupling_size_MHz": 40.5, "highest_NQR_line_MHz": 21.0}, "Cu": {"Vzz_1e21_V_per_m2": -1.0, "asymmetry": 0.64, "Vzz_axis": "towards a neighbouring Se", "isotope": "63Cu", "quadrupole_coupling_size_MHz": 5.3, "highest_NQR_line_MHz": 2.82}, "Se1": {"Vzz_1e21_V_per_m2": 10.1, "asymmetry": 0.04}, "Se2": {"Vzz_1e21_V_per_m2": -8.76, "asymmetry": 0.91}, "Se3": {"Vzz_1e21_V_per_m2": 8.87, "asymmetry": 0.02}}}, "ground_state": {"method": "r²SCAN+rVV10", "program": "dft", "energy_above_hull_meV_per_atom": 0, "magnetic_order": "antiferromagnetic", "kind_of_order_is_decided_in_this_method": false}, "notes_on_the_results": {"notes": ["By Löwdin's projections, Cu's d orbitals hold 9.79 electrons, and dxy + dx²−y² − (dxz + dyz)/2 − dz² is +0.01, with z along the axis of Vzz. These counts move charge from anions to cations, so they compare only between sites with like neighbours, and to about 0.03 electron. A positive imbalance makes Vzz more positive, but uneven p orbitals, which aren't counted, often outweigh it.", "Where the asymmetry is near 1, Vzz's sign and axis say little.", "The remaining notes are on the crystal's structure and ground state.", "The magnetic order is undecided, since the lowest states are too close to rank with confidence.", "The gap depends on the order: in r²SCAN+rVV10 and on the same k-points, another state, with a net moment of 3.5 μB per formula unit, has a gap that is 0.12 eV narrower."]}, "run_times": {"this_property": ["r²SCAN+rVV10 single point with electric field gradients (24 atoms, 72 k-points, spin-polarised): 2.1 min on 16 vCPUs (AMD EPYC).", "r²SCAN+rVV10 single point (24 atoms, 72 k-points, spin-polarised): 2.6 min on 16 vCPUs (AMD EPYC).", "Together these used 76 vCPU-minutes."]}}